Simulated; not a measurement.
{"formula": "V2NiRh", "space_group": "P4/mmm", "property": "Bader charges", "method": {"name": "r²SCAN, with Bader's analysis of the density", "program": "our DFT code", "known_error": "In our tests on over 100 crystals, our DFT code's and VASP's mean charges of an element differed by 0.01 e in the median, and by about 0.3 e at most, in perchlorates, where our DFT code's match a calculation with all the electrons."}, "notes": ["A Bader charge is not an oxidation state: in a salt it's usually smaller, and in an alloy it also counts how the atoms share the space.", "Our own script averages the atoms' charges, and gives any maximum of the density on a bond between two like atoms of a non-metal or metalloid to those atoms.", "Electrons between the atoms, as in an electride, count as an atom's unless the density has a maximum there."], "structure": {"cell": {"a": 3.676, "c": 3.699}, "sites": [["V", "2e", 0, 0.5, 0.5], ["Ni", "1a", 0, 0, 0], ["Rh", "1c", 0.5, 0.5, 0]], "relaxed_in": "r²SCAN", "starting_structure": "a calculated one from the Alexandria database"}, "values": {"mean_charges_e": {"V": 0.91, "Ni": -0.65, "Rh": -1.16}, "mean_basin_volumes_Å3": {"V": 10.0, "Ni": 12.8, "Rh": 17.1}}, "ground_state": {"method": "r²SCAN", "program": "our DFT code", "energy_above_hull_meV_per_atom": 36, "magnetic_order": "none"}, "run_times": {"this_property": ["Our DFT code, r²SCAN single point with Bader charges (4 atoms, 4,056 k-points): 23 s on 4 vCPUs (AMD EPYC)."]}}